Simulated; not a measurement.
{"material": "amorphous SiO₂/largely crystalline HfO₂ with an oxide layer of 50% Ce and 50% Nb", "family": "dipole layers between amorphous silica and largely crystalline hafnia", "design": {"dopant": "Nb", "codopant": "Ce", "share": 50}, "added_cations_1e14_per_cm2": {"Ce": 3.63, "Nb": 3.63}, "method": "Learned potentials made this structure. NEP89 quenched the two films, and PET-MAD relaxed them, and then, with every mass set to 25 u, melted the middle of the stack at 5000 K, held it at 3200 K for 4.5 ps, cooled it to 1400 K in 9 ps and then to 100 K, and relaxed it. r²SCAN at 500 eV (PAW, Γ point, dipole correction) then relaxed it for up to 12 steps, towards 0.12 eV/Å. Atoms tagged 0 stayed where the potentials put them, and those tagged 2 moved as one body. The undoped stacks' and crystalline oxides' values were calculated beforehand in the DFT code, with the same PAW files. A threshold shift is the vacuum step of a blank, which is the same stack with a layer of HfO₂, less this stack's.", "check_against_measurements": "This method missed its check: for six elements, differences between mean shifts were 0.32 V off, where 0.25 was allowed and predicting no change gives 0.44. That supports a large change's direction, and not its size. The other quantities are unchecked. No measured shift was compared for Ce. No measured shift was compared for Nb.", "limits": "There is no silicon channel, gate metal or fixed charge, and the layer was put at the interface by hand. The potentials have no explicit long-range electrostatics. PET-MAD's energies favour large dipoles more than r²SCAN's do, so it probably exaggerates differences between layers. The slab's free faces can set its gap. The melt's height is fixed by an assumed volume for each oxide, which the added thickness mostly repeats.", "note": "This is one small glass. Its step scatters from glass to glass by 0.6 to 1.2 V, depending on the layer, so only the mean of many is a prediction. A state's shares are as the DFT code divides it among the atoms, and another division would give other shares.", "zero_of_the_shifts": "The blank only adds HfO₂ to HfO₂, which should shift nothing, yet its vacuum step lies 0.26 ± 0.05 V from that of the stack with no layer, for an unknown cause. So the zero of these shifts is unsure by about that much, and those from the blank were mostly more negative than the measured ones.", "threshold_shift_of_all_cells_V": {"mean": -0.477, "standard_error": 0.052, "cells": 123, "mean_from_the_stack_with_no_layer": -0.204}, "r2SCAN": {"vacuum_step_hafnia_less_silica_eV": -0.913, "slab_gap_eV": 1.063, "highest_filled_state_shares": {"O": 0.93, "Si": 0.0, "Hf": 0.06, "Nb": 0.0, "Ce": 0.0}, "lowest_empty_state_shares": {"O": 0.03, "Si": 0.0, "Hf": 0.0, "Nb": 0.0, "Ce": 0.97}, "threshold_shift_V": -0.475, "largest_force_left_eV_per_angstrom": 0.442, "dopants": {"Ce": {"effective_coordination_number": 4.46, "oxygen_bond_angstrom": 2.195, "share_of_its_oxygens_on_Si": 0.47, "share_of_its_oxygens_on_Hf": 0.35}, "Nb": {"effective_coordination_number": 4.77, "oxygen_bond_angstrom": 1.944, "share_of_its_oxygens_on_Si": 0.24, "share_of_its_oxygens_on_Hf": 0.71}}, "Si_O_Si_bridges": 40, "oxygens_on_one_Si": 16, "O_O_bonds": 0}, "structure_from_the_learned_potentials": {"cell_angstrom": [10.5, 10.5, 30.0], "elements": "O O O Si O O Si Si O O O O O O Si O O Si Si O O O Si O O Si Si Si Si O O O Si Si O O O O O O O O O Si O Si O O O O O O Si Si Si O Si O Si O Si O O Si O Si Si O O O O O O O Hf O O O Hf O O O Hf O O O O Hf Hf Hf O Hf Hf Hf O Hf Hf O Hf O Hf Hf O O O Hf Hf O O O O O Hf O O O Hf O O O Hf Hf O Hf O Hf Hf O O O O O O O O O Hf O O O O O O O O O O Nb Nb O O Nb Ce O O Nb O O O O Ce O O O O O Ce Ce O O", "tags": "00101011101100111000011000001111010101111000110011001100011111110000110021212221121112122211212111211121221221111212221222212111111222112222121211111111111111111111111111", "positions_angstrom": [[1.993, 1.491, 9.092], [4.124, 2.274, 7.695], [3.95, 10.115, 10.85], [9.264, 4.665, 6.17], [6.965, 6.622, 14.049], [5.684, 2.677, 5.663], [5.201, 10.28, 9.821], [4.012, 4.566, 10.734], [9.1, 0.122, 11.088], [8.797, 4.752, 7.725], [5.296, 6.674, 18.617], [0.744, 5.835, 9.994], [2.145, 7.383, 8.155], [10.11, 0.345, 8.847], [6.095, 6.154, 9.643], [9.016, 5.092, 15.012], [3.724, 3.223, 9.939], [0.971, 0.713, 8.084], [4.201, 2.12, 6.089], [4.209, 0.537, 5.727], [8.827, 8.846, 6.18], [6.508, 6.594, 11.131], [9.822, 9.639, 9.971], [0.707, 1.694, 6.801], [6.186, 9.282, 6.16], [2.077, 8.446, 6.922], [9.853, 7.606, 6.49], [4.667, 9.713, 6.548], [3.651, 4.862, 15.518], [4.416, 5.271, 20.833], [0.081, 9.698, 13.336], [6.587, 4.704, 9.132], [0.854, 7.152, 9.119], [8.985, 3.701, 11.636], [7.365, 2.613, 7.794], [4.454, 5.859, 9.799], [4.688, 10.034, 8.136], [6.382, 0.887, 10.555], [0.832, 6.245, 12.637], [0.624, 8.597, 10.062], [8.4, 4.958, 12.478], [10.065, 7.369, 8.116], [2.804, 2.816, 5.516], [7.881, 3.848, 8.712], [6.099, 8.991, 10.073], [7.692, 0.818, 11.604], [1.689, 9.894, 7.527], [1.978, 3.761, 7.793], [0.115, 3.874, 11.686], [6.742, 7.216, 8.52], [3.549, 8.567, 6.247], [7.71, 10.076, 8.183], [3.671, 9.497, 12.379], [1.057, 5.19, 11.472], [2.926, 2.761, 8.662], [8.186, 3.61, 5.497], [1.425, 3.113, 6.408], [8.67, 8.495, 9.881], [5.746, 5.497, 17.549], [6.983, 3.117, 16.125], [7.31, 8.655, 9.081], [8.379, 2.268, 12.216], [7.409, 0.113, 13.059], [8.474, 6.001, 13.782], [9.304, 6.249, 5.754], [7.235, 2.443, 6.172], [7.643, 9.903, 6.573], [7.726, 0.898, 5.881], [8.664, 3.523, 10.062], [2.621, 4.902, 11.466], [0.268, 4.088, 5.837], [0.856, 7.983, 5.938], [8.232, 4.943, 24.45], [9.699, 8.369, 20.849], [1.688, 3.19, 24.074], [5.368, 8.385, 16.257], [8.23, 1.444, 24.446], [0.216, 10.191, 22.689], [9.603, 8.44, 22.975], [3.979, 10.216, 18.988], [2.398, 8.494, 12.547], [0.214, 3.192, 22.687], [5.776, 0.349, 19.858], [1.128, 7.88, 15.316], [9.472, 4.879, 20.787], [2.939, 10.198, 22.491], [3.072, 9.57, 16.573], [1.688, 10.191, 24.076], [1.689, 6.69, 24.07], [6.939, 6.69, 24.078], [6.798, 4.638, 20.338], [5.04, 3.476, 20.087], [4.354, 8.443, 22.973], [1.225, 8.84, 17.102], [2.983, 8.443, 24.442], [0.224, 10.164, 20.423], [6.221, 6.564, 20.512], [5.325, 4.015, 18.122], [6.935, 3.19, 24.075], [1.682, 8.649, 20.589], [8.41, 3.093, 20.384], [1.548, 4.427, 18.272], [0.54, 1.442, 24.502], [5.094, 4.372, 11.898], [2.983, 4.94, 24.441], [9.602, 1.441, 22.975], [2.652, 1.38, 19.223], [5.791, 8.445, 24.503], [5.464, 3.19, 22.685], [4.29, 1.558, 20.67], [1.562, 1.055, 20.758], [4.688, 8.077, 20.786], [8.172, 8.705, 17.998], [2.941, 6.692, 22.487], [3.339, 1.708, 17.148], [5.467, 6.693, 22.688], [4.35, 1.44, 22.975], [0.542, 4.944, 24.5], [7.89, 7.139, 19.446], [8.19, 10.191, 22.492], [6.938, 10.191, 24.075], [9.6, 4.941, 22.975], [8.233, 8.441, 24.448], [8.659, 4.209, 16.732], [0.542, 8.438, 24.501], [2.84, 7.195, 20.374], [9.889, 6.593, 19.793], [4.971, 8.631, 12.938], [10.123, 7.907, 18.081], [3.032, 3.415, 19.331], [1.066, 10.435, 18.526], [8.189, 6.691, 22.492], [0.217, 6.69, 22.681], [5.79, 4.941, 24.5], [9.493, 1.433, 20.843], [1.414, 5.882, 19.706], [4.354, 4.941, 22.971], [5.788, 1.44, 24.501], [2.936, 3.187, 22.488], [2.981, 1.443, 24.45], [8.999, 10.408, 18.646], [8.186, 3.195, 22.491], [0.241, 0.009, 16.213], [5.469, 10.192, 22.682], [1.069, 1.824, 14.172], [8.013, 9.2, 16.092], [5.82, 1.432, 18.23], [4.391, 8.728, 17.782], [10.017, 1.308, 17.653], [10.106, 5.029, 17.996], [4.876, 5.684, 16.222], [5.432, 2.271, 16.582], [9.802, 0.941, 14.186], [5.395, 0.761, 15.496], [7.326, 5.59, 17.296], [0.726, 7.947, 13.516], [0.91, 2.455, 18.244], [2.805, 7.719, 18.247], [9.528, 2.261, 16.082], [9.337, 7.368, 13.606], [2.871, 1.086, 15.207], [3.517, 5.629, 14.121], [6.297, 9.23, 18.677], [4.17, 3.304, 15.338], [2.384, 4.852, 16.56], [8.739, 2.684, 18.401], [6.491, 9.288, 14.603], [5.195, 6.28, 12.846], [3.5, 0.249, 13.388], [6.695, 2.043, 20.482]]}, "structure_after_r2SCAN": {"cell_angstrom": [10.5, 10.5, 30.0], "elements": "O O O Si O O Si Si O O O O O O Si O O Si Si O O O Si O O Si Si Si Si O O O Si Si O O O O O O O O O Si O Si O O O O O O Si Si Si O Si O Si O Si O O Si O Si Si O O O O O O O Hf O O O Hf O O O Hf O O O O Hf Hf Hf O Hf Hf Hf O Hf Hf O Hf O Hf Hf O O O Hf Hf O O O O O Hf O O O Hf O O O Hf Hf O Hf O Hf Hf O O O O O O O O O Hf O O O O O O O O O O Nb Nb O O Nb Ce O O Nb O O O O Ce O O O O O Ce Ce O O", "tags": "00101011101100111000011000001111010101111000110011001100011111110000110021212221121112122211212111211121221221111212221222212111111222112222121211111111111111111111111111", "positions_angstrom": [[1.993, 1.491, 9.092], [4.124, 2.274, 7.695], [3.982, 10.241, 10.772], [9.264, 4.665, 6.17], [7.126, 6.989, 13.852], [5.684, 2.677, 5.663], [5.233, 10.35, 9.755], [4.042, 4.563, 10.708], [9.108, 0.22, 11.066], [8.797, 4.752, 7.725], [5.305, 6.957, 18.237], [0.733, 5.857, 10.019], [2.145, 7.383, 8.155], [10.11, 0.345, 8.847], [6.081, 6.181, 9.569], [9.156, 5.414, 14.621], [3.802, 3.212, 9.898], [0.971, 0.713, 8.084], [4.201, 2.12, 6.089], [4.209, 0.537, 5.727], [8.827, 8.846, 6.18], [6.528, 6.708, 11.012], [9.824, 9.662, 9.987], [0.707, 1.694, 6.801], [6.186, 9.282, 6.16], [2.077, 8.446, 6.922], [9.853, 7.606, 6.49], [4.667, 9.713, 6.548], [3.686, 5.107, 15.216], [4.057, 5.766, 20.444], [0.391, 9.843, 13.0], [6.607, 4.722, 9.134], [0.854, 7.152, 9.119], [8.96, 3.812, 11.566], [7.365, 2.613, 7.794], [4.453, 5.863, 9.746], [4.688, 10.034, 8.136], [6.403, 0.984, 10.442], [0.962, 6.212, 12.672], [0.615, 8.602, 10.072], [8.363, 5.17, 12.221], [10.065, 7.369, 8.116], [2.804, 2.816, 5.516], [7.881, 3.848, 8.712], [6.114, 9.063, 10.073], [7.684, 0.947, 11.506], [1.689, 9.894, 7.527], [1.978, 3.761, 7.793], [0.078, 3.911, 11.704], [6.718, 7.267, 8.469], [3.549, 8.567, 6.247], [7.71, 10.076, 8.183], [3.709, 9.577, 12.262], [1.084, 5.175, 11.474], [2.926, 2.761, 8.662], [8.186, 3.61, 5.497], [1.425, 3.113, 6.408], [8.664, 8.529, 9.907], [5.783, 5.754, 17.196], [6.937, 3.386, 15.677], [7.311, 8.673, 9.088], [8.323, 2.4, 12.158], [7.416, 0.237, 12.948], [8.571, 6.321, 13.43], [9.304, 6.249, 5.754], [7.235, 2.443, 6.172], [7.643, 9.903, 6.573], [7.726, 0.898, 5.881], [8.724, 3.5, 10.002], [2.607, 4.777, 11.382], [0.268, 4.088, 5.837], [0.856, 7.983, 5.938], [7.915, 5.494, 24.021], [9.263, 9.039, 20.483], [1.371, 3.741, 23.645], [5.98, 8.906, 16.627], [7.913, 1.995, 24.017], [-0.1, 10.742, 22.26], [9.286, 8.992, 22.546], [4.046, 10.619, 18.803], [2.562, 8.428, 12.293], [-0.102, 3.744, 22.258], [5.825, 0.826, 19.662], [1.178, 8.118, 15.099], [9.295, 5.447, 20.387], [2.622, 10.749, 22.062], [3.285, 9.766, 16.387], [1.372, 10.742, 23.647], [1.372, 7.241, 23.641], [6.622, 7.242, 23.649], [6.581, 5.234, 20.037], [4.845, 4.004, 19.792], [4.038, 8.994, 22.544], [1.29, 9.124, 16.86], [2.666, 8.994, 24.013], [0.027, 10.644, 20.006], [6.247, 7.181, 20.096], [5.326, 4.28, 17.789], [6.619, 3.741, 23.646], [1.172, 8.717, 20.094], [8.297, 3.666, 19.925], [1.467, 4.768, 17.837], [0.223, 1.993, 24.073], [5.147, 4.465, 11.854], [2.666, 5.491, 24.012], [9.286, 1.992, 22.546], [2.602, 1.762, 18.891], [5.475, 8.996, 24.074], [5.148, 3.741, 22.256], [4.202, 2.034, 20.326], [1.334, 1.576, 20.321], [4.404, 8.461, 20.182], [8.025, 9.132, 17.659], [2.624, 7.244, 22.058], [3.519, 1.954, 16.935], [5.15, 7.244, 22.259], [4.033, 1.991, 22.546], [0.225, 5.495, 24.071], [7.929, 7.463, 18.968], [7.874, 10.742, 22.062], [6.621, 10.742, 23.646], [9.284, 5.493, 22.546], [7.916, 8.992, 24.019], [8.65, 4.47, 16.259], [0.225, 8.99, 24.072], [2.645, 7.395, 19.969], [9.907, 7.287, 19.593], [5.042, 8.819, 12.887], [10.042, 8.341, 17.748], [2.945, 3.787, 18.946], [1.11, 10.746, 18.203], [7.872, 7.242, 22.063], [-0.1, 7.242, 22.252], [5.474, 5.492, 24.07], [9.245, 1.956, 20.444], [1.222, 6.157, 19.296], [4.037, 5.492, 22.542], [5.472, 1.992, 24.072], [2.619, 3.738, 22.058], [2.665, 1.994, 24.021], [9.043, 10.809, 18.28], [7.87, 3.746, 22.062], [0.489, 0.325, 15.844], [5.152, 10.743, 22.253], [1.104, 2.058, 13.879], [8.246, 9.791, 15.706], [6.117, 1.466, 17.803], [4.433, 9.05, 17.802], [10.014, 1.654, 17.225], [10.134, 5.214, 17.351], [4.966, 5.969, 15.818], [5.504, 2.466, 16.325], [9.918, 0.975, 13.848], [5.376, 1.02, 15.131], [7.356, 5.798, 16.942], [0.884, 8.031, 13.278], [0.991, 2.741, 17.653], [2.78, 7.986, 17.962], [9.426, 2.422, 15.62], [9.458, 7.635, 13.097], [2.858, 1.379, 14.974], [3.517, 5.865, 13.813], [6.441, 9.511, 19.028], [4.137, 3.54, 15.079], [2.444, 5.245, 16.236], [8.788, 3.046, 17.996], [6.49, 9.545, 14.505], [5.307, 6.426, 12.75], [3.357, 0.279, 13.27], [6.544, 2.678, 19.989]]}, "run_times": ["melt and quench of 2 cells with the learned potential PET-MAD, 64 runs (170 atoms): 2,594 to 6,460 s each on 4 vCPUs (AMD EPYC, Intel Xeon).", "r²SCAN relaxation, 128 runs (170 atoms): 470 to 13,228 s each on 16 vCPUs (AMD EPYC, Intel Xeon).", "HSE06 single point, 4 runs (170 atoms): 803 to 1,091 s each on 16 vCPUs (AMD EPYC)."]}